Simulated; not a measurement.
{"formula": "BaAg8S5", "space_group": "P2_1/m", "property": "electric field gradients and quadrupole couplings", "method": {"name": "r²SCAN", "program": "dft", "known_error": "In our tests on 74 crystals, 83 quadrupole couplings of various elements lay typically 10% from the measured ones, and within 25% four times in five, though small ones can be far off."}, "notes": ["The gradients are for atoms at rest. Vzz is the tensor's principal value of largest size. A coupling is the size of eQVzz/h, for the isotope's tabulated quadrupole moment Q (Stone, IAEA, INDC(NDS)-0833, 2021). A site's number counts its element's sites in the structure's order.", "The remaining notes are on the crystal's structure and ground state.", "r²SCAN puts Cu's and Ag's filled d levels too high, so such a compound's gap is typically 0.6 to 1.1 eV too narrow, and can close."], "caution": "Some of these results are doubtful; see the notes after them.", "values": {"sites": {"Ag1": {"Vzz_1e21_V_per_m2": -12.7, "asymmetry": 0.19}, "Ag2": {"Vzz_1e21_V_per_m2": -14.3, "asymmetry": 0.22}, "Ag3": {"Vzz_1e21_V_per_m2": 6.95, "asymmetry": 0.86}, "Ag4": {"Vzz_1e21_V_per_m2": -10.4, "asymmetry": 0.77}, "Ag5": {"Vzz_1e21_V_per_m2": -15.4, "asymmetry": 0.27}, "Ag6": {"Vzz_1e21_V_per_m2": -15.7, "asymmetry": 0.16}, "Ag7": {"Vzz_1e21_V_per_m2": -8.23, "asymmetry": 0.16}, "Ag8": {"Vzz_1e21_V_per_m2": -16.1, "asymmetry": 0.11}, "Ag9": {"Vzz_1e21_V_per_m2": -13.0, "asymmetry": 0.31}, "Ba1": {"Vzz_1e21_V_per_m2": -3.59, "asymmetry": 0.18, "isotope": "137Ba", "quadrupole_coupling_size_MHz": 20.5, "highest_NQR_line_MHz": 10.3}, "Ba2": {"Vzz_1e21_V_per_m2": 3.25, "asymmetry": 0.56, "isotope": "137Ba", "quadrupole_coupling_size_MHz": 18.5, "highest_NQR_line_MHz": 9.74}, "S1": {"Vzz_1e21_V_per_m2": -6.21, "asymmetry": 0.37, "Vzz_axis": "along c", "isotope": "33S", "quadrupole_coupling_size_MHz": 10.4, "highest_NQR_line_MHz": 5.33}, "S2": {"Vzz_1e21_V_per_m2": -1.82, "asymmetry": 0.6, "Vzz_axis": "at 90° to its shortest bond (to Ag)", "isotope": "33S", "quadrupole_coupling_size_MHz": 3.06, "highest_NQR_line_MHz": 1.62}, "S3": {"Vzz_1e21_V_per_m2": 2.98, "asymmetry": 0.66, "Vzz_axis": "at 33° to its shortest bond (to Ag)", "isotope": "33S", "quadrupole_coupling_size_MHz": 5.01, "highest_NQR_line_MHz": 2.68}, "S4": {"Vzz_1e21_V_per_m2": 1.8, "asymmetry": 0.63, "Vzz_axis": "at 26° to its shortest bond (to Ag)", "isotope": "33S", "quadrupole_coupling_size_MHz": 3.01, "highest_NQR_line_MHz": 1.6}, "S5": {"Vzz_1e21_V_per_m2": -4.3, "asymmetry": 0.96, "Vzz_axis": "at 90° to its shortest bond (to Ag)", "isotope": "33S", "quadrupole_coupling_size_MHz": 7.22, "highest_NQR_line_MHz": 4.13}, "S6": {"Vzz_1e21_V_per_m2": 3.67, "asymmetry": 0.13, "Vzz_axis": "at 53° to its shortest bond (to Ag)", "isotope": "33S", "quadrupole_coupling_size_MHz": 6.15, "highest_NQR_line_MHz": 3.09}}}, "structure": {"cell": {"a": 7.863, "b": 17.432, "c": 9.006, "beta": 108.35}, "sites": [["Ag", "2a", 0, 0, 0], ["Ag", "2d", 0.5, 0, 0.5], ["Ag", "4f", 0.0654, 0.1614, 0.8733], ["Ag", "4f", 0.0628, 0.0047, 0.3525], ["Ag", "4f", 0.1115, 0.1608, 0.543], ["Ag", "4f", 0.1228, 0.1627, 0.221], ["Ag", "4f", 0.2464, 0.5979, 0.9219], ["Ag", "4f", 0.3141, 0.0477, 0.7859], ["Ag", "4f", 0.3691, 0.0479, 0.15], ["Ba", "2e", 0.5707, 0.25, 0.7499], ["Ba", "2e", 0.6079, 0.25, 0.2899], ["S", "2e", 0.8868, 0.25, 0.0708], ["S", "2e", 0.9155, 0.25, 0.6247], ["S", "4f", 0.2195, 0.5707, 0.638], ["S", "4f", 0.2279, 0.5736, 0.2015], ["S", "4f", 0.3756, 0.135, 0.4569], ["S", "4f", 0.404, 0.1512, 0.975]], "relaxed_in": "r²SCAN", "starting_structure": "a measured one from the Crystallography Open Database"}, "ground_state": {"method": "r²SCAN", "program": "dft", "energy_above_hull_meV_per_atom": 0, "magnetic_order": "none"}, "notes_on_the_results": {"notes": ["By Löwdin's projections, S1's p orbital along the axis of Vzz holds 1.72 electrons, and the two across it 1.61 each on average; S5's p orbital along the axis of Vzz holds 1.69 electrons, and the two across it 1.60 each on average; S6's p orbital along the axis of Vzz holds 1.59 electrons, and the two across it 1.66 each on average. These counts move charge from anions to cations, so they compare only between sites with like neighbours, and to about 0.03 electron. In our tests an imbalance of under 0.2 electron followed the gradient poorly.", "Where the asymmetry is near 1, Vzz's sign and axis say little."]}, "run_times": {"this_property": ["r²SCAN single point with electric field gradients (56 atoms, 40 k-points): 60 s on 16 vCPUs (AMD EPYC).", "r²SCAN single point (56 atoms, 40 k-points): 2.1 min on 16 vCPUs (AMD EPYC).", "Together these used 49 vCPU-minutes."]}}